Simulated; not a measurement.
{"material": "amorphous SiO₂/largely crystalline HfO₂ with an oxide layer of 75% Al and 25% Ce", "family": "dipole layers between amorphous silica and largely crystalline hafnia", "design": {"dopant": "Al", "codopant": "Ce", "share": 25}, "added_cations_1e14_per_cm2": {"Al": 5.44, "Ce": 1.81}, "method": "Learned potentials made this structure. NEP89 quenched the two films, and PET-MAD relaxed them, and then, with every mass set to 25 u, melted the middle of the stack at 5000 K, held it at 3200 K for 4.5 ps, cooled it to 1400 K in 9 ps and then to 100 K, and relaxed it. r²SCAN at 500 eV (PAW, Γ point, dipole correction) then relaxed it for up to 12 steps, towards 0.12 eV/Å. Atoms tagged 0 stayed where the potentials put them, and those tagged 2 moved as one body. The undoped stacks' and crystalline oxides' values were calculated beforehand in the DFT code, with the same PAW files. A threshold shift is the vacuum step of a blank, which is the same stack with a layer of HfO₂, less this stack's.", "check_against_measurements": "This method missed its check: for six elements, differences between mean shifts were 0.32 V off, where 0.25 was allowed and predicting no change gives 0.44. That supports a large change's direction, and not its size. The other quantities are unchecked. Measured with Al alone, in other stacks: +40 mV for each 10¹⁴/cm² (Suarez-Segovia et al., IEEE Electron Device Letters), and +0.12 V for 0.56 nm of its oxide (Zheng et al., IEEE Transactions on Electron Devices, 2022). No measured shift was compared for Ce.", "limits": "There is no silicon channel, gate metal or fixed charge, and the layer was put at the interface by hand. The potentials have no explicit long-range electrostatics. PET-MAD's energies favour large dipoles more than r²SCAN's do, so it probably exaggerates differences between layers. The slab's free faces can set its gap. The melt's height is fixed by an assumed volume for each oxide, which the added thickness mostly repeats.", "note": "This is one small glass. Its step scatters from glass to glass by 0.6 to 1.2 V, depending on the layer, so only the mean of many is a prediction. A state's shares are as the DFT code divides it among the atoms, and another division would give other shares.", "zero_of_the_shifts": "The blank only adds HfO₂ to HfO₂, which should shift nothing, yet its vacuum step lies 0.26 ± 0.05 V from that of the stack with no layer, for an unknown cause. So the zero of these shifts is unsure by about that much, and those from the blank were mostly more negative than the measured ones. This layer's mean shift is negative from the blank and positive from the stack with no layer, so the calculation doesn't show which way it moves a threshold.", "threshold_shift_of_all_cells_V": {"mean": -0.021, "standard_error": 0.073, "cells": 122, "mean_from_the_stack_with_no_layer": 0.248}, "r2SCAN": {"vacuum_step_hafnia_less_silica_eV": -2.083, "slab_gap_eV": 1.719, "highest_filled_state_shares": {"Si": 0.02, "O": 0.95, "Hf": 0.01, "Al": 0.01, "Ce": 0.01}, "lowest_empty_state_shares": {"Si": 0.0, "O": 0.06, "Hf": 0.01, "Al": 0.0, "Ce": 0.93}, "threshold_shift_V": 0.109, "largest_force_left_eV_per_angstrom": 0.073, "dopants": {"Al": {"effective_coordination_number": 3.94, "oxygen_bond_angstrom": 1.783, "share_of_its_oxygens_on_Si": 0.76, "share_of_its_oxygens_on_Hf": 0.43}, "Ce": {"effective_coordination_number": 5.43, "oxygen_bond_angstrom": 2.263, "share_of_its_oxygens_on_Si": 0.43, "share_of_its_oxygens_on_Hf": 0.5}}, "Si_O_Si_bridges": 38, "oxygens_on_one_Si": 20, "O_O_bonds": 0}, "structure_from_the_learned_potentials": {"cell_angstrom": [10.5, 10.5, 29.0], "elements": "Si Si O O O Si O Si Si O O Si O O Si O O O O O O Si O O Si Si Si Si O O O Si O O O O Si O Si O O O O O Si O O O Si O O Si O Si O O Si O O O Si O Si O O O O O Si O Si O O O O Hf O Hf O Hf O O Hf O Hf Hf O O Hf O O O Hf O Hf O Hf O O O Hf O Hf O Hf Hf O Hf O O O O O O O O O O O O Hf O O O O Hf Hf O O Hf O O O Hf Hf Hf O Hf O O Hf O O O Al O O O O Ce O O Al O Al O O Ce O Al Al Al O O O", "tags": "011011000100011110110110101111011001110111111100100100111010000011000100212111112222122221121212211111221112212111212121221212121222212221112211111111111111111111111", "positions_angstrom": [[5.265, 9.789, 6.3], [7.553, 5.796, 9.354], [8.782, 5.59, 13.146], [4.364, 3.748, 6.705], [8.867, 5.643, 10.379], [0.077, 7.342, 15.485], [2.082, 4.79, 7.356], [4.171, 7.804, 8.314], [0.012, 1.104, 7.027], [6.476, 6.097, 14.73], [4.382, 6.175, 8.033], [0.307, 8.926, 6.036], [2.952, 1.602, 7.51], [8.765, 0.941, 15.351], [9.069, 9.518, 10.981], [9.639, 8.61, 15.982], [5.542, 4.992, 12.656], [5.263, 8.869, 7.678], [0.436, 5.146, 11.693], [10.495, 10.257, 11.215], [6.665, 4.502, 8.826], [2.506, 7.291, 10.675], [1.811, 2.933, 9.24], [0.81, 10.486, 6.139], [7.61, 1.609, 14.444], [8.231, 9.89, 6.273], [2.228, 0.557, 14.23], [5.382, 7.303, 14.875], [3.319, 6.217, 11.558], [1.062, 10.384, 15.069], [0.596, 0.721, 8.526], [7.036, 1.079, 11.545], [0.367, 6.957, 13.893], [3.448, 6.298, 5.665], [4.139, 8.991, 5.374], [7.971, 0.15, 10.574], [1.607, 10.179, 11.311], [6.725, 2.52, 10.811], [2.056, 1.378, 8.844], [1.97, 8.598, 11.478], [9.313, 8.4, 9.816], [2.031, 0.489, 12.642], [6.608, 6.691, 10.327], [3.085, 3.952, 12.707], [0.009, 5.473, 10.161], [0.553, 4.291, 14.071], [1.498, 8.148, 5.245], [10.365, 4.466, 8.832], [10.399, 5.502, 13.187], [6.758, 9.815, 5.614], [2.825, 8.132, 7.456], [5.846, 3.398, 9.76], [8.307, 6.558, 8.125], [2.994, 7.885, 5.848], [3.723, 7.983, 9.821], [2.462, 0.422, 10.103], [4.11, 4.817, 11.849], [8.932, 0.849, 6.664], [3.788, 0.002, 14.487], [9.318, 9.075, 5.347], [3.603, 5.219, 6.925], [0.397, 2.699, 6.917], [4.455, 2.186, 7.312], [5.073, 0.924, 6.475], [4.573, 4.114, 10.454], [1.226, 6.585, 9.861], [5.297, 2.321, 8.711], [10.45, 8.149, 7.454], [1.056, 3.74, 8.026], [9.927, 5.98, 16.051], [9.045, 8.014, 8.284], [8.076, 9.159, 7.706], [2.092, 5.641, 23.695], [5.488, 7.016, 19.521], [9.088, 5.641, 23.692], [9.004, 8.612, 18.282], [7.273, 9.872, 18.053], [3.874, 5.684, 19.584], [9.0, 7.234, 19.931], [7.16, 0.547, 19.678], [9.081, 2.831, 23.751], [2.087, 0.39, 23.701], [0.339, 1.682, 23.329], [0.343, 0.429, 21.746], [9.191, 3.59, 18.255], [9.095, 9.52, 22.232], [9.093, 0.392, 23.703], [0.338, 3.155, 21.943], [3.84, 6.93, 23.328], [10.447, 2.369, 19.215], [5.679, 4.578, 20.147], [5.59, 8.08, 23.755], [7.356, 6.012, 19.607], [5.586, 0.39, 23.688], [2.237, 8.229, 18.256], [7.348, 0.423, 21.745], [2.091, 4.268, 22.224], [9.09, 4.678, 20.078], [0.4, 4.919, 18.218], [2.155, 4.49, 20.095], [5.917, 3.273, 18.469], [3.878, 9.445, 18.058], [9.086, 4.266, 22.226], [7.326, 5.677, 21.746], [0.292, 6.151, 19.745], [3.8, 0.474, 19.429], [2.212, 1.654, 19.771], [5.583, 4.27, 22.228], [2.092, 2.833, 23.752], [0.309, 7.766, 18.414], [2.09, 8.083, 23.754], [10.327, 3.082, 16.661], [2.013, 9.676, 19.877], [5.408, 1.71, 19.669], [7.345, 8.401, 21.943], [5.563, 9.713, 20.046], [5.585, 5.638, 23.706], [9.071, 9.978, 20.018], [3.828, 0.421, 21.74], [4.047, 4.154, 18.215], [5.591, 9.512, 22.224], [5.583, 2.831, 23.752], [3.507, 6.706, 17.698], [3.841, 8.397, 21.935], [7.239, 3.182, 14.574], [3.835, 1.681, 23.322], [4.528, 1.702, 15.758], [3.837, 3.145, 21.927], [7.386, 4.659, 18.064], [7.339, 6.93, 23.33], [0.343, 8.401, 21.933], [0.345, 5.678, 21.741], [7.333, 3.151, 21.933], [0.403, 0.525, 19.606], [0.343, 6.934, 23.323], [2.092, 9.519, 22.226], [3.844, 5.674, 21.744], [5.746, 8.475, 18.108], [7.809, 2.242, 18.923], [8.489, 8.628, 12.218], [7.336, 1.684, 23.324], [9.095, 8.081, 23.755], [7.483, 7.34, 17.98], [7.949, 1.352, 12.866], [2.704, 3.771, 14.365], [2.461, 2.074, 14.83], [4.51, 3.59, 14.956], [6.16, 0.746, 14.691], [10.346, 10.378, 17.736], [7.31, 6.856, 12.362], [1.603, 7.567, 16.178], [5.702, 0.285, 12.013], [6.009, 4.399, 14.304], [2.155, 4.69, 15.915], [5.328, 10.102, 13.565], [5.668, 8.343, 13.608], [6.013, 2.219, 16.861], [1.99, 3.195, 18.241], [3.937, 6.591, 14.792], [10.049, 10.416, 15.925], [2.874, 6.312, 16.089], [0.307, 4.501, 15.808], [5.512, 8.206, 16.189], [2.239, 7.009, 19.846], [3.473, 1.5, 17.52]]}, "structure_after_r2SCAN": {"cell_angstrom": [10.5, 10.5, 29.0], "elements": "Si Si O O O Si O Si Si O O Si O O Si O O O O O O Si O O Si Si Si Si O O O Si O O O O Si O Si O O O O O Si O O O Si O O Si O Si O O Si O O O Si O Si O O O O O Si O Si O O O O Hf O Hf O Hf O O Hf O Hf Hf O O Hf O O O Hf O Hf O Hf O O O Hf O Hf O Hf Hf O Hf O O O O O O O O O O O O Hf O O O O Hf Hf O O Hf O O O Hf Hf Hf O Hf O O Hf O O O Al O O O O Ce O O Al O Al O O Ce O Al Al Al O O O", "tags": "011011000100011110110110101111011001110111111100100100111010000011000100212111112222122221121212211111221112212111212121221212121222212221112211111111111111111111111", "positions_angstrom": [[5.265, 9.789, 6.3], [7.567, 5.786, 9.35], [8.869, 5.554, 13.176], [4.364, 3.748, 6.705], [8.882, 5.637, 10.387], [0.188, 7.31, 15.46], [2.082, 4.79, 7.356], [4.171, 7.804, 8.314], [0.012, 1.104, 7.027], [6.554, 6.057, 14.733], [4.382, 6.175, 8.033], [0.307, 8.926, 6.036], [2.952, 1.602, 7.51], [8.824, 0.887, 15.324], [9.097, 9.509, 10.974], [9.741, 8.569, 15.959], [5.592, 4.994, 12.65], [5.263, 8.869, 7.678], [0.464, 5.072, 11.689], [10.518, 10.254, 11.206], [6.665, 4.502, 8.826], [2.525, 7.283, 10.69], [1.806, 2.932, 9.243], [0.81, 10.486, 6.139], [7.675, 1.568, 14.414], [8.231, 9.89, 6.273], [2.294, 0.529, 14.22], [5.466, 7.268, 14.864], [3.346, 6.216, 11.58], [1.144, 10.359, 15.084], [0.596, 0.721, 8.526], [7.068, 1.064, 11.521], [0.47, 6.922, 13.869], [3.448, 6.298, 5.665], [4.139, 8.991, 5.374], [7.993, 0.129, 10.55], [1.628, 10.172, 11.305], [6.749, 2.511, 10.803], [2.056, 1.378, 8.844], [1.991, 8.593, 11.489], [9.321, 8.38, 9.82], [2.052, 0.481, 12.642], [6.639, 6.683, 10.334], [3.147, 3.932, 12.707], [0.027, 5.449, 10.17], [0.672, 4.272, 14.094], [1.498, 8.148, 5.245], [10.365, 4.466, 8.832], [10.482, 5.456, 13.192], [6.758, 9.815, 5.614], [2.825, 8.132, 7.456], [5.861, 3.389, 9.756], [8.307, 6.558, 8.125], [2.994, 7.885, 5.848], [3.728, 7.975, 9.823], [2.474, 0.421, 10.101], [4.153, 4.82, 11.85], [8.932, 0.849, 6.664], [3.85, -0.035, 14.46], [9.318, 9.075, 5.347], [3.603, 5.219, 6.925], [0.397, 2.699, 6.917], [4.455, 2.186, 7.312], [5.073, 0.924, 6.475], [4.599, 4.116, 10.455], [1.238, 6.569, 9.893], [5.297, 2.321, 8.711], [10.45, 8.149, 7.454], [1.056, 3.74, 8.026], [10.032, 5.959, 16.038], [9.045, 8.014, 8.284], [8.076, 9.159, 7.706], [2.21, 5.577, 23.685], [5.596, 6.942, 19.512], [9.206, 5.577, 23.681], [9.116, 8.531, 18.279], [7.388, 9.801, 18.046], [3.984, 5.62, 19.573], [9.112, 7.156, 19.92], [7.28, 0.469, 19.667], [9.199, 2.767, 23.741], [2.204, 0.326, 23.691], [0.457, 1.618, 23.319], [0.46, 0.365, 21.735], [9.297, 3.507, 18.25], [9.212, 9.456, 22.221], [9.21, 0.328, 23.692], [0.456, 3.091, 21.932], [3.958, 6.866, 23.317], [10.571, 2.296, 19.196], [5.796, 4.506, 20.137], [5.707, 8.016, 23.744], [7.464, 5.934, 19.592], [5.703, 0.326, 23.677], [2.343, 8.168, 18.254], [7.465, 0.359, 21.735], [2.208, 4.204, 22.214], [9.213, 4.601, 20.063], [0.513, 4.854, 18.184], [2.26, 4.426, 20.075], [6.022, 3.2, 18.453], [3.991, 9.371, 18.072], [9.203, 4.202, 22.215], [7.444, 5.613, 21.735], [0.412, 6.075, 19.728], [3.914, 0.408, 19.42], [2.321, 1.584, 19.758], [5.7, 4.206, 22.218], [2.21, 2.768, 23.742], [0.421, 7.69, 18.41], [2.208, 8.019, 23.743], [10.405, 3.031, 16.636], [2.12, 9.61, 19.874], [5.528, 1.63, 19.644], [7.462, 8.337, 21.932], [5.684, 9.644, 20.04], [5.703, 5.574, 23.696], [9.19, 9.903, 20.013], [3.946, 0.357, 21.73], [4.156, 4.092, 18.211], [5.708, 9.448, 22.214], [5.7, 2.767, 23.742], [3.606, 6.641, 17.692], [3.959, 8.333, 21.924], [7.297, 3.141, 14.54], [3.952, 1.617, 23.311], [4.618, 1.673, 15.719], [3.955, 3.081, 21.916], [7.498, 4.584, 18.057], [7.457, 6.866, 23.319], [0.46, 8.337, 21.922], [0.462, 5.614, 21.73], [7.45, 3.087, 21.922], [0.516, 0.455, 19.6], [0.46, 6.87, 23.313], [2.209, 9.454, 22.216], [3.962, 5.61, 21.733], [5.862, 8.405, 18.107], [7.912, 2.164, 18.907], [8.538, 8.626, 12.228], [7.453, 1.62, 23.313], [9.213, 8.016, 23.744], [7.591, 7.267, 17.977], [8.0, 1.317, 12.836], [2.758, 3.743, 14.355], [2.544, 2.043, 14.826], [4.581, 3.561, 14.935], [6.228, 0.704, 14.666], [10.447, 10.32, 17.726], [7.393, 6.828, 12.353], [1.706, 7.522, 16.164], [5.736, 0.275, 12.006], [6.078, 4.371, 14.282], [2.259, 4.64, 15.941], [5.389, 10.064, 13.546], [5.742, 8.313, 13.605], [6.102, 2.18, 16.824], [2.105, 3.121, 18.224], [4.02, 6.558, 14.779], [10.12, 10.375, 15.913], [2.975, 6.265, 16.084], [0.412, 4.478, 15.841], [5.609, 8.156, 16.187], [2.358, 6.952, 19.845], [3.587, 1.449, 17.51]]}, "run_times": ["melt and quench of 2 cells with the learned potential PET-MAD, 64 runs (165 atoms): 2,062 to 5,563 s each on 4 vCPUs (AMD EPYC, Intel Xeon).", "r²SCAN relaxation, 128 runs (165 atoms): 349 to 7,947 s each on 16 vCPUs (AMD EPYC, Intel Xeon).", "HSE06 single point, 4 runs (165 atoms): 695 to 924 s each on 16 vCPUs (AMD EPYC)."]}